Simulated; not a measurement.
{"formula": "Fe2MoSi", "space_group": "P4/mmm", "property": "electric field gradients and quadrupole couplings", "method": {"name": "r²SCAN", "program": "dft", "known_error": "In our tests on 74 crystals, none a known magnet or with a U, 83 quadrupole couplings lay typically 10% from the measured ones, but small ones can be far off, and in four salts with nearly degenerate d orbitals Fe's Mössbauer splittings were mostly 1.6 to 3 times too large."}, "notes": ["The gradients are for atoms at rest. Vzz is the tensor's principal value of largest size. A coupling is the size of eQVzz/h, for the isotope's tabulated quadrupole moment Q (Stone, IAEA, INDC(NDS)-0833, 2021).", "The gradients are those of the magnetic state, whose order, uneven filling of the orbitals or slight distortion can give a site a gradient or an asymmetry that the structure's symmetry forbids. Where it makes a site's atoms differ, the largest is given. An NQR line leaves out the hyperfine field of that order, which would split it.", "The remaining notes are on the crystal's structure and ground state.", "r²SCAN puts the magnetic metals Cr, Fe and Co too low in energy beside many of their compounds, so one that has been made can seem unstable, most of all where that element is among its competing phases.", "r²SCAN can give a metal moments that are too large, or that the real one lacks, and can choose the wrong order."], "caution": "Some of these results are doubtful; see the notes after them.", "structure": {"cell": {"a": 2.96, "c": 5.685}, "sites": [["Fe", "2g", 0, 0, 0.2694], ["Mo", "1c", 0.5, 0.5, 0], ["Si", "1d", 0.5, 0.5, 0.5]], "relaxed_in": "r²SCAN", "starting_structure": "a calculated one from the Alexandria database"}, "values": {"sites": {"Fe": {"Vzz_1e21_V_per_m2": -4.11, "asymmetry": 0.0}, "Mo": {"Vzz_1e21_V_per_m2": 6.57, "asymmetry": 0.0, "Vzz_axis": "along c (towards a neighbouring Si)", "isotope": "95Mo", "quadrupole_coupling_size_MHz": 3.49, "highest_NQR_line_MHz": 1.05}, "Si": {"Vzz_1e21_V_per_m2": -2.32, "asymmetry": 0.0}}}, "ground_state": {"method": "r²SCAN", "program": "dft", "energy_above_hull_meV_per_atom": 198, "magnetic_order": "antiferromagnetic"}, "notes_on_the_results": {"notes": ["By Löwdin's projections, Mo's d orbitals hold 5.42 electrons, and dxy + dx²−y² − (dxz + dyz)/2 − dz² is +0.10, with z along the axis of Vzz. These counts move charge from anions to cations, so they compare only between sites with like neighbours, and to about 0.03 electron. A positive imbalance makes Vzz more positive, but uneven p orbitals, which aren't counted, often outweigh it.", "At Fe and Si, a coarser mesh of k-points may change the gradient by up to a quarter, or by 0.04 × 10²¹ V/m² where it is small."]}, "run_times": {"this_property": ["r²SCAN single point with electric field gradients, 2 runs (8 atoms, spin-polarised): 17 s (4,000 k-points) and 29 s (1,944 k-points) on 16 vCPUs.", "r²SCAN single point (8 atoms, 864 k-points, spin-polarised): 62 s on 4 vCPUs (Intel Xeon).", "Together these used 16 vCPU-minutes."]}}